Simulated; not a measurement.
{"formula": "Na2LiRhH4", "space_group": "Cmcm", "property": "effective masses", "method": {"name": "r²SCAN without spin–orbit coupling or phonons, as the bare bands' conductivity masses, averaged over each edge's carriers at 300 K", "program": "The DFT code and BoltzTraP2 26.3.1", "known_error": "We have no test on the edges of a gap that may lie between d levels, whose masses depend strongly on the functional."}, "notes": ["A carrier's mass is the harmonic mean over directions.", "The distance to the next band is the least at one k-point, among the states within 0.1 eV of the edge.", "Coordinates of k are in the reciprocal axes of the conventional cell."], "values": {"electron_mass_mₑ": 0.35, "electron_masses_by_direction_mₑ": {"along a": 0.15, "along b": 0.86, "along c": 1.2}, "electron_density_of_states_mass_mₑ": 0.81, "effective_density_of_conduction_states_at_300_K_per_cm3": 1.8e+19, "conduction_bottom_at": "near k = (0.56, 0, 0)", "distance_to_the_next_conduction_band_eV": 0.17, "hole_mass_mₑ": 0.77, "hole_masses_by_direction_mₑ": {"along a": 0.26, "along b": 22, "along c": 23}, "hole_density_of_states_mass_mₑ": 8.3, "effective_density_of_valence_states_at_300_K_per_cm3": 6.1e+20, "valence_top_at": "near k = (0.5, 0.25, 0)", "distance_to_the_next_valence_band_eV": 0.0}, "structure": {"cell": {"a": 4.273, "b": 9.109, "c": 9.888}, "sites": [["Na", "8f", 0, 0.1642, 0.0773], ["Li", "4c", 0, 0.4816, 0.25], ["Rh", "4c", 0, 0.7945, 0.25], ["H", "8f", 0, 0.0738, 0.6356], ["H", "8f", 0, 0.3363, 0.6301]], "relaxed_in": "r²SCAN", "starting_structure": "a calculated one, made by putting other elements into a structure from the Materials Project or the Crystallography Open Database and relaxing it with the learned potential PET-OMat"}, "ground_state": {"method": "r²SCAN", "program": "dft", "energy_above_hull_meV_per_atom": 25, "magnetic_order": "none"}, "notes_on_the_results": {"notes": ["The remaining notes are on the crystal's structure and ground state.", "At its size, the gap in r²SCAN is typically 20 to 40% too narrow, by our tests, and can be under half the real one."]}, "run_times": {"this_property": ["r²SCAN single point with band energies, 2 runs (16 atoms, 48 k-points): 9 s (bands at 2 k-points) and 21 s (bands at 65 k-points) on 4 vCPUs (Intel Xeon).", "r²SCAN single point with band energies, 5 runs (16 atoms, 48 k-points): from 9 s (bands at 250 k-points) to 19 s (bands at 320 k-points) on 16 vCPUs (Intel Xeon), summing to 69 s.", "BoltzTraP2, band interpolation and Boltzmann transport (16 atoms, 4 bands, 696 irreducible k-points): 42 s on 4 vCPUs (AMD EPYC).", "Together these used 23 vCPU-minutes."]}}